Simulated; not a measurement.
{"formula": "C6H4CuN5", "space_group": "P-1", "property": "quasiparticle band gap", "method": {"name": "G₀W₀ from r²SCAN with the DFT code's correction for the incomplete basis, without phonons or spin–orbit coupling, but for the values that name the coupling", "program": "The DFT code, with the basis correction from", "known_error": "In our tests on 40 compounds of Cu, G₀W₀ from r²SCAN with the basis correction and the self-energy's diagonal alone missed 26 measured band gaps by 0.3 eV on average (by 14% in the median) and by 0.8 at worst, and was too wide in 6 and too narrow in 20. It lay from 0.19 eV below to 0.78 eV above the 14 measured optical gaps, which excitons can lower, and differed from them by 7% in the median. Spin–orbit coupling was included in those tests."}, "notes": ["For the gap with spin–orbit coupling, each band edge is moved as the coupling moves it in r²SCAN.", "Excitons absorb light below this gap: by some tens of meV in a covalent semiconductor, by up to several tenths of an eV in an oxide, and by 1 to 4 eV where molecular ions or separate groups, such as NO₂⁻ or VO₄³⁻, hold them.", "Coordinates of k are in the reciprocal axes of the conventional cell."], "caution": "Some of these results are doubtful; see the notes after them.", "values": {"band_gap_eV": 3.34, "gap_type": "indirect, but nearly direct", "valence_top_at": "zone-boundary point k = (0.5, 0, 0)", "conduction_bottom_at": "zone-boundary point k = (0.5, 0.5, 0.5)", "least_direct_gap_eV": 3.35, "least_direct_gap_at": "zone-boundary point k = (0.5, 0.5, 0.5)", "numerical_error_eV": 0.25, "quasiparticle_weight_at_valence_top": 0.65, "quasiparticle_weight_at_conduction_bottom": 0.76, "gap_between_the_same_states_in_r²SCAN_eV": 1.91, "gap_between_the_same_states_with_bare_exchange_eV": null, "band_gap_with_spin_orbit_eV": 3.33, "least_direct_gap_with_spin_orbit_eV": 3.34}, "structure": {"cell": {"a": 5.751, "b": 7.613, "c": 7.973, "alpha": 69.9, "beta": 76.37, "gamma": 84.86}, "sites": [["Cu", "2i", 0.2261, 0.3663, 0.1181], ["C", "2i", 0.0476, 0.0711, 0.6925], ["C", "2i", 0.1393, 0.6389, 0.5525], ["C", "2i", 0.1613, 0.9103, 0.806], ["C", "2i", 0.1756, 0.1623, 0.515], ["C", "2i", 0.1838, 0.8676, 0.2534], ["C", "2i", 0.2767, 0.7186, 0.3782], ["N", "2i", 0.0575, 0.7464, 0.9158], ["N", "2i", 0.0844, 0.302, 0.3933], ["N", "2i", 0.2382, 0.6358, 0.9742], ["N", "2i", 0.3962, 0.9031, 0.796], ["N", "2i", 0.4408, 0.7314, 0.9016], ["H", "2i", 0.2063, 0.5242, 0.6554], ["H", "2i", 0.2895, 0.9358, 0.1178], ["H", "2i", 0.3541, 0.1151, 0.4669], ["H", "2i", 0.4556, 0.6665, 0.3396]], "relaxed_in": "r²SCAN+rVV10", "starting_structure": "a measured one from the Crystallography Open Database"}, "ground_state": {"method": "r²SCAN+rVV10", "program": "dft", "energy_above_hull_meV_per_atom": 272, "band_gap_eV": 1.9, "magnetic_order": "none"}, "notes_on_the_results": {"notes": ["G₀W₀ starts from r²SCAN without rVV10, whose gap on this structure is 1.89 eV.", "Other k-points, in another valley or along a flat band, lie so near an edge in energy that whether the gap is direct is too close to tell. Taken at face value, the valence band is 0.01 eV lower at the zone-boundary point k = (0.5, 0.5, 0.5) than at the zone-boundary point k = (0.5, 0, 0), and the conduction band is about as high at a point near k = (−0.41, 0.49, 0.23) as at the zone-boundary point k = (0.5, 0.5, 0.5).", "In r²SCAN+rVV10 the conduction-band bottom is at a point near k = (−0.41, 0.49, 0.23), where G₀W₀'s band is too near its own bottom to tell which is lower.", "On 18 k-points, with the screening and the empty bands cut off at 100 eV, G₀W₀'s gap is an unconverged 3.08 eV between the final edge states. Extrapolating the mesh, from 8 and 18 points, changes that by −0.04 eV. The DFT code's own correction for the incomplete basis, taken from two further runs on that finer mesh, one without it and one with it and with the program's own choice of bands and screening cutoff, changes it by +0.30 eV. An edge lies between the mesh's points, where the correction is interpolated. The numerical error is about ±0.25 eV, mostly from the basis. The basis's share of that error isn't measured for this crystal, but is taken as 40% of the correction, and at least 0.25 eV.", "An edge lies at a k-point that only the coarser mesh has, so the gap with bare exchange isn't given.", "The compact d levels of Cu converge very slowly with the basis in GW, so where they form a band edge, the gap rests on the DFT code's correction for that basis, and may be off by a few tenths of an eV.", "Spin–orbit coupling changes r²SCAN's gap by under 0.02 eV.", "As is usual, this G₀W₀ takes only the self-energy's diagonal, and linearises the quasiparticle equation. The weights Z are from the runs without the basis correction.", "The DFT code gives the quasiparticle levels and their correction for the basis, and our own scripts extrapolate them in k-points and interpolate them onto a denser mesh of k-points.", "The remaining notes are on the crystal's structure and ground state.", "Its volume ends 6% smaller than in the measured structure from which it began. The calculation leaves out thermal and zero-point expansion."]}, "run_times": {"this_property": ["G₀W₀@r²SCAN quasiparticle energies with their ground state (32 atoms, 8 k-points, 795 bands, 100 eV screening cutoff): 64 s on 4 vCPUs (Intel Xeon).", "G₀W₀@r²SCAN quasiparticle energies with their ground state (32 atoms, 18 k-points, 795 bands, 100 eV screening cutoff): 34 s on 16 vCPUs (Intel Xeon).", "r²SCAN+rVV10 single point with band energies, 2 runs (32 atoms, 36 k-points): 5 s (bands at 3 k-points) and 10 s (bands at 10 k-points) on 16 vCPUs (Intel Xeon).", "G₀W₀@r²SCAN quasiparticle energies without the basis correction, with their ground state (32 atoms, 18 k-points, 795 bands, 100 eV screening cutoff): 4.0 min on 4 vCPUs (Intel Xeon).", "G₀W₀@r²SCAN quasiparticle energies with the basis correction, with their ground state (32 atoms, 18 k-points, 477 bands, 101 eV screening cutoff): 4.5 min on 4 vCPUs (Intel Xeon).", "r²SCAN single point, 2 runs (32 atoms): 7 s (36 k-points) and 13 s (140 k-points) on 16 vCPUs (AMD EPYC).", "r²SCAN single point with band energies, 3 runs (32 atoms, 36 k-points): from 9 s (bands at 30 k-points) to 22 s (bands at 146 k-points) on 16 vCPUs (AMD EPYC), summing to 42 s.", "r²SCAN+SOC single point with band energies (32 atoms, 36 k-points, with a search for the band edges over many further k-points): 27 s on 16 vCPUs (Intel Xeon).", "r²SCAN single point with band energies (32 atoms, 36 k-points, bands at 3 k-points): 7 s on 16 vCPUs (Intel Xeon).", "Together these used 77 vCPU-minutes."]}}